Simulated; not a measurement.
{"formula": "Rb5AuO2Se", "space_group": "P4/mmm", "property": "refractive index and optical absorption", "method": {"name": "r²SCAN+rVV10 by independent particles, moved to HSE06's gap, without excitons, local fields, phonons or spin–orbit coupling", "program": "dft", "known_error": "In our tests on 54 crystals with direct gaps over 1.2 eV, it missed the refractive index measured below the gap by 3% on average, while Abbe numbers were about a quarter too high, and absorption near the edge was often only half the measured."}, "notes": ["If p, d or f levels of Au form a band edge, spin–orbit coupling mixes them, which can brighten a weak or forbidden transition, though not one that parity forbids, and can shrink the spread between polarisations.", "The onsets share the error of HSE06's gap. In our tests on 150 semiconductors to which it gave 1 to 4 eV, HSE06 missed the measured gap by 0.3 eV on average, and was up to about 1 eV too narrow in ionic ones.", "The remaining notes are on the crystal's structure and ground state.", "In our tests on compounds of Rh, Ir, Pd, Pt or Au with oxygen or a halogen, the gap in r²SCAN+rVV10 was typically 30 to 50% narrower than HSE06's, which may itself be too wide.", "With spin–orbit coupling a gap in r²SCAN+rVV10 is usually too narrow, so it needn't be nearer the real one than the gap without."], "structure": {"cell": {"a": 5.518, "c": 9.347}, "sites": [["Rb", "1a", 0, 0, 0], ["Rb", "4i", 0, 0.5, 0.2538], ["Au", "1b", 0, 0, 0.5], ["O", "2g", 0, 0, 0.2863], ["Se", "1c", 0.5, 0.5, 0]], "relaxed_in": "r²SCAN+rVV10", "starting_structure": "a calculated one from the Alexandria database"}, "values": {"refractive_index_at_long_wavelengths": 1.78, "electronic_permittivity": 3.19, "refractive_index_at_589_nm": 1.85, "refractive_index_at_589_nm_by_polarisation": {"across c": 1.8, "along c": 1.94}, "birefringence_at_long_wavelengths": 0.099, "birefringence_at_589_nm": 0.132, "abbe_number": null, "onset_of_direct_absorption_at_1_per_μm_eV": 2.97, "onset_above_band_gap_eV": 0.55, "onset_of_direct_absorption_at_10_per_μm_eV": 3.74, "direct_absorption_at_589_nm_per_μm": 0, "efficiency_of_an_ideal_solar_cell_0.5_μm_thick_by_direct_absorption_percent": 3.6}, "ground_state": {"method": "r²SCAN+rVV10", "program": "dft", "energy_above_hull_meV_per_atom": 1, "magnetic_order": "none"}, "notes_on_the_results": {"notes": ["Every transition is moved up by 1.12 eV, which makes the least direct gap 2.51 eV, as in HSE06. The band gap in HSE06 is 2.42 eV, and without phonons nothing is absorbed between the two.", "The transition across r²SCAN+rVV10's least direct gap, at X, is forbidden or nearly so: its Kane energy 2|p|²/m is under 0.01 eV. The first transition at that point whose mean Kane energy is 1 eV or more lies 2.58 eV higher.", "Direct absorption that is under 1 per μm, but can still matter in a thick piece, begins at the least direct gap of 2.51 eV.", "Some polarisation reaches 1 per μm at 2.94 eV, and at 3.54 eV all of them do, a spread of 0.60 eV. By axis, it is first reached at 3.53 eV across c and 2.94 eV along c. In between, the strongest absorption falls back to 1.0 per μm, at 3.53 eV.", "Up to 10 eV, the mean ε₂, smoothed by 0.1 eV, has 5 peaks, of which the lowest in energy and the most prominent are 0.30 at 3.1 eV, 1.4 at 4.1 eV, 3.9 at 6.6 eV and 3.8 at 7.4 eV.", "The mean index rises by 0.0586 from 656 to 486 nm, for an Abbe number of 14.5, which doesn't count, since the crystal absorbs at or near those wavelengths.", "Sunlight (AM1.5G) offers 7.3 mA/cm² above the band gap of 2.42 eV, of which a film 500 nm thick on a mirror, with no reflection at its front, absorbs 1.9 by direct transitions. With only the radiative loss of a perfect absorber with that gap, a film's efficiency would be 3.6%.", "Spin–orbit coupling, which is left out, narrows the band gap by 0.12 eV, but hardly changes the least direct one."]}, "run_times": {"this_property": ["HSE06 single point with band energies (9 atoms, 75 k-points, bands at 4 k-points): 24 s on 16 vCPUs (Intel Xeon).", "r²SCAN+rVV10 single point with independent-particle optics (9 atoms, 75 k-points, 96 bands, k·p interpolation between the k-points): 47 s on 4 vCPUs (Intel Xeon).", "r²SCAN+rVV10 single point with independent-particle optics (9 atoms, 75 k-points, 1 k-point for the optics, 16 empty bands): 27 s on 4 vCPUs (Intel Xeon).", "Together these used 11 vCPU-minutes."]}}